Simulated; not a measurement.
{"formula": "ZnSiP2", "space_group": "I-42d", "property": "the elastic constants, and the bulk, shear and Young's moduli, in a hybrid", "method": {"name": "small strains in a hybrid, starting from the crystal as relaxed in r²SCAN0", "program": "dft", "run_in": "r²SCAN0", "as_run": ["The DFT code strained the relaxed crystal in r²SCAN0. Its stresses are corrected for a coarse k-mesh by runs of r²SCAN."], "in_general": "The crystal is strained slightly along each independent direction, in the hybrid that relaxed it and its own magnetic order. Each cell's atoms are relaxed on a coarse k-mesh, and r²SCAN's change of stress on a fine one corrects for that, except in a magnetic or correlated insulator, or where a strain nearly closes r²SCAN's gap. The moduli are Hill's means at 0 K. The DFT code relaxes the crystal and each strained cell's atoms, and gives the stresses. Our own scripts combine them and fit the constants."}, "notes": ["The DFT code strained the relaxed crystal in r²SCAN0. Its stresses are corrected for a coarse k-mesh by runs of r²SCAN."], "values": {"bulk_modulus_in_GPa": 98, "shear_modulus_in_GPa": 62, "Young's_modulus_in_GPa": 152}, "structure": {"cell": {"a": 5.381, "c": 10.424}, "sites": [["Zn", "4a", 0, 0, 0], ["Si", "4b", 0, 0, 0.5], ["P", "8d", 0.2694, 0.25, 0.125]], "relaxed_in": "r²SCAN0", "starting_structure": "a calculated one from the Open Quantum Materials Database"}, "notes_on_the_results": {"notes": ["Elastic constants in GPa (atoms relaxed under strains of about 1%, x along a and y in the plane of a and b): C₁₁ = 155, C₁₂ = 64.4, C₁₃ = 71.3, C₃₃ = 153, C₄₄ = 79.6, C₆₆ = 76.6.", "A polycrystal, by Hill's mean: bulk modulus 97.5 GPa, shear modulus 61.5 GPa, Young's modulus 152 GPa, Poisson's ratio 0.24.", "Held at the hybrid's lattice and not its own, and with its atoms relaxed, r²SCAN gives a bulk modulus of 94.7 GPa and a shear modulus of 59.9 GPa."]}, "run_times": {"this_calculation": ["r²SCAN relaxation in a fixed cell for the elastic constants, 3 runs (8 atoms, 147 k-points): from 9 s (3 steps) to 16 s (4 steps) on 4 vCPUs (AMD EPYC), summing to 40 s.", "r²SCAN relaxation in a fixed cell for the elastic constants, 2 runs (8 atoms, 147 k-points, 5 steps): 10 to 11 s each on 16 vCPUs (Intel Xeon).", "r²SCAN0 relaxation in a fixed cell for the elastic constants, 4 runs (8 atoms, 32 k-points, 2 steps): 9 to 12 s each on 16 vCPUs (AMD EPYC), summing to 43 s.", "r²SCAN single point for the elastic constants, 8 runs (8 atoms): from 4 s (32 k-points) to 8 s (147 k-points) on 4 vCPUs (AMD EPYC), summing to 46 s.", "Together these used 23 vCPU-minutes."]}}